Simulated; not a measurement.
{"formula": "Na3(CO3)F", "space_group": "R-3c", "property": "effective masses", "method": {"name": "r²SCAN without spin–orbit coupling or phonons, as the bare bands' conductivity masses, averaged over each edge's carriers at 300 K", "program": "The DFT code and BoltzTraP2 26.3.1", "known_error": "We have no test on bands as narrow as its holes', whose masses depend strongly on the functional, and whose real carriers often hop as small polarons, while in our tests the electrons' masses of 12 semiconductors were 8% off HSE06's."}, "notes": ["A carrier's mass is the harmonic mean over directions.", "The distance to the next band is the least at one k-point, among the states within 0.1 eV of the edge.", "A density-of-states mass gives the effective density of states at 300 K, and can lie under the conductivity mass where a band isn't parabolic.", "The remaining notes are on the crystal's structure and ground state.", "The gap in r²SCAN is typically 20 to 30% too narrow, by our tests."], "structure": {"cell": {"a": 6.647, "c": 14.029}, "sites": [["Na", "18e", 0.4276, 0, 0.25], ["C", "6a", 0, 0, 0.25], ["O", "18e", 0.8057, 0, 0.25], ["F", "6b", 0, 0, 0]], "relaxed_in": "r²SCAN", "starting_structure": "a calculated one, made by putting other elements into a structure from the Materials Project or the Crystallography Open Database and relaxing it with the learned potential PET-OMat"}, "values": {"electron_mass_mₑ": 0.6, "electron_masses_by_direction_mₑ": {"in the ab plane": 0.61, "along c": 0.58}, "electron_density_of_states_mass_mₑ": 0.59, "effective_density_of_conduction_states_at_300_K_per_cm3": 1.1e+19, "conduction_bottom_at": "Γ", "distance_to_the_next_conduction_band_eV": 0.85, "hole_mass_mₑ": 6.8, "hole_masses_by_direction_mₑ": {"in the ab plane": 6.5, "along c": 7.5}, "hole_density_of_states_mass_mₑ": 5.6, "effective_density_of_valence_states_at_300_K_per_cm3": 3.3e+20, "valence_top_at": "Γ", "distance_to_the_next_valence_band_eV": 0.13}, "ground_state": {"method": "r²SCAN", "program": "dft", "energy_above_hull_meV_per_atom": 7, "magnetic_order": "none"}, "run_times": {"this_property": ["r²SCAN single point with band energies, 2 runs (16 atoms, 4×4×4 k-mesh): 7 s (bands at 44 k-points) and 9 s (bands at 61 k-points) on 4 vCPUs (AMD EPYC).", "r²SCAN single point with band energies, 3 runs (16 atoms, 4×4×4 k-mesh): from 7 s (bands at 108 k-points) to 17 s (bands at 320 k-points) on 16 vCPUs (Intel Xeon), summing to 36 s.", "BoltzTraP2, band interpolation and Boltzmann transport (16 atoms, 3 bands, 193 irreducible k-points): 4 s on 4 vCPUs (Intel Xeon).", "Together these used 11 vCPU-minutes."]}}